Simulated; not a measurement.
{"material": "amorphous As₂₈In₁₉Te₅₃", "family": "selector and phase-change alloys", "design": {"base": "Te", "second": "In", "second_percent": 19, "third": "As", "third_percent": 28, "fourth": null, "fourth_percent": 0}, "nominal_atomic_percent": {"As": 28.0, "In": 19.0, "Te": 53.0}, "method": "One cell of this glass, which learned potentials quenched from the melt and DFT then relaxed. One cell's values scatter about the glass's. The melts were cooled under a load, which was chosen to bring six trial glasses near their measured densities. So fast a quench leaves more disorder than a real glass has, and the composition may really crystallise or unmix. VASP then calculated the cells in r²SCAN+rVV10 at one k-point, without spin. A cell counts as relaxed if no force is over 0.15 eV/Å. A learned potential proposes how the ions follow a strain or a field, and directions in which it slides are pinned. That can leave one cell's modulus a fifth too high. The moduli are Voigt's averages, an upper bound. Neighbours are counted within 0.4 Å of the sum of their covalent radii but not across four-membered rings, and their means are over the atoms. The mean bond length averages each kind of bond's median. The formation energy is from the elements' crystals and molecules, whose runs had their own cutoff and k-meshes, with no correction. The electrons' responses are plain r²SCAN's. The spectrum is of independent electrons on a finer mesh, with the empty bands raised by HSE06's shift. Tauc's line is fitted where α is 100,000 to 400,000 per cm. The index is at 1550 nm, from that spectrum alone. The index leaves out the defects' absorption, below the Tauc gap or under 0.25 eV in r²SCAN. A nearly gapless cell's index can be a fifth from the others'.", "check_against_measurements": {"summary": "Against measurements on chalcogenide films and glasses, this method's mean error, and its root-mean-square error in a change, were: density 3% low and 4% (32 cases, and 1 with no value); Young's modulus 14% low and 20% (32 cases); index 7% high and 11% (18 cases); dielectric constant κ 4% high and 24% (8 cases, and 2 with no value); Tauc gap 22% low and 29% (27 cases). Over amorphous materials of all sorts, they were 1% high and 2% for 50 bond lengths, and 1% high and 13% for 53 coordination numbers. Between like materials the Tauc gap did no better than predicting no change. There were too few cases to judge dielectric constant κ. No formation energy or thermal conductivity was compared.", "properties": {"density": {"bar": "met", "least_change_taken_as_resolved": "10%"}, "Young's modulus": {"bar": "missed, with an error in a change of 20%, against a bar of 13% and 44% for predicting no change", "least_change_taken_as_resolved": "22%"}, "refractive index": {"bar": "missed, with an error in a change of 11%, against a bar of 3.5% and 22% for predicting no change", "least_change_taken_as_resolved": "13%"}, "mean bond length": {"bar": "missed, with an error in a change of 2.7% among films, against a bar of 2% and 22% for predicting no change", "least_change_taken_as_resolved": "4%"}, "mean coordination number": {"bar": "missed, with an error in a change of 13% (15% among films), against a bar of 10% and 69% for predicting no change", "least_change_taken_as_resolved": "17%"}}, "failed": {"Tauc gap, between like materials": "an error in a change of 29%, against a bar of 9% and 24% for predicting no change"}}, "atoms_in_the_cell": {"As": 29, "In": 19, "Te": 54}, "density_g_per_cm3": 5.512, "youngs_modulus_gpa": 21.795, "mean_coordination": 2.922, "mean_bond_length_angstrom": 2.753, "formation_energy_ev_per_atom": -0.073, "bulk_modulus_gpa": 16.949, "shear_modulus_gpa": 8.476, "failures": [], "structure_from_the_learned_potential": {"cubic_cell_side_angstrom": 14.888, "positions_angstrom": {"As": [[12.348, 9.001, 11.466], [13.503, 3.635, 14.505], [11.199, 11.247, 11.493], [6.593, 12.19, 12.404], [2.005, 12.505, 6.908], [11.116, 9.97, 0.279], [12.466, 6.701, 0.861], [7.998, 11.532, 10.426], [14.693, 6.366, 14.48], [6.191, 6.627, 2.665], [13.396, 7.377, 3.05], [3.973, 3.255, 7.492], [4.266, 13.431, 6.592], [0.327, 8.856, 14.529], [14.231, 7.504, 8.651], [4.306, 6.725, 0.912], [13.888, 6.47, 12.064], [6.648, 4.86, 9.277], [12.832, 12.278, 13.085], [13.104, 9.81, 13.646], [4.656, 5.777, 10.461], [13.769, 1.111, 14.236], [14.435, 9.5, 10.165], [11.946, 4.342, 1.437], [10.998, 12.888, 7.921], [10.19, 4.902, 14.712], [6.711, 13.796, 4.024], [5.561, 5.157, 7.083], [9.583, 10.474, 13.271]], "In": [[2.702, 13.262, 3.127], [8.238, 1.451, 7.573], [3.356, 11.18, 10.859], [6.516, 14.837, 0.369], [12.202, 9.949, 5.886], [8.553, 7.08, 0.028], [12.706, 4.213, 8.638], [2.128, 3.494, 0.617], [14.708, 13.85, 10.674], [6.329, 3.462, 0.582], [5.756, 8.968, 9.228], [14.321, 0.602, 3.076], [10.393, 13.509, 3.79], [3.145, 5.392, 4.184], [6.816, 1.437, 11.552], [10.718, 6.229, 6.037], [2.926, 9.103, 3.04], [11.78, 2.123, 5.464], [2.409, 13.766, 14.071]], "Te": [[4.869, 7.703, 4.652], [1.551, 11.088, 4.586], [4.505, 12.862, 0.896], [12.765, 12.221, 4.347], [10.963, 1.838, 8.229], [3.803, 7.129, 8.366], [8.238, 12.47, 2.303], [6.493, 11.457, 8.3], [6.009, 0.772, 9.004], [8.998, 2.677, 14.114], [9.528, 4.012, 4.571], [9.439, 13.715, 9.895], [0.407, 13.415, 1.454], [3.349, 0.376, 4.928], [8.046, 7.128, 9.181], [9.346, 8.013, 12.439], [6.134, 5.883, 14.022], [5.363, 11.719, 4.888], [8.559, 3.621, 11.488], [1.251, 7.994, 11.593], [11.609, 6.891, 8.819], [4.906, 1.834, 13.634], [0.043, 3.297, 2.501], [7.776, 8.607, 2.175], [8.13, 7.504, 6.478], [7.105, 3.201, 5.629], [10.953, 8.193, 3.988], [2.449, 5.329, 13.452], [14.085, 9.717, 2.036], [12.672, 0.509, 11.919], [1.058, 11.86, 12.422], [4.12, 9.302, 0.515], [14.602, 8.592, 6.328], [4.181, 3.293, 2.564], [8.57, 13.932, 5.958], [2.487, 10.384, 8.334], [1.411, 1.472, 13.448], [4.507, 13.632, 11.596], [13.966, 14.803, 5.909], [11.861, 4.445, 12.548], [0.278, 1.751, 7.746], [8.258, 14.307, 13.071], [13.264, 4.549, 5.803], [1.403, 6.769, 2.542], [10.169, 10.424, 7.694], [11.486, 1.038, 2.795], [14.482, 4.105, 10.921], [11.302, 12.617, 0.31], [13.36, 12.134, 8.891], [3.362, 3.558, 10.068], [7.773, 1.624, 2.218], [1.947, 0.096, 9.209], [1.954, 4.636, 6.519], [5.201, 9.375, 11.946]]}}, "structure_relaxed_by_dft": {"cubic_cell_side_angstrom": 15.018, "positions_angstrom": {"As": [[12.389, 9.128, 11.655], [13.668, 3.761, 14.494], [11.309, 11.389, 11.595], [6.699, 12.243, 12.382], [2.03, 12.492, 6.973], [11.068, 10.229, 0.282], [12.608, 6.798, 0.84], [8.161, 11.513, 10.425], [14.796, 6.473, 14.596], [6.182, 6.506, 2.695], [13.616, 7.46, 3.037], [4.044, 3.154, 7.564], [4.309, 13.469, 6.704], [0.238, 8.995, 14.648], [14.263, 7.647, 8.803], [4.332, 6.777, 0.912], [14.021, 6.622, 12.191], [6.769, 4.775, 9.191], [12.965, 12.409, 13.216], [13.127, 9.93, 13.845], [4.852, 5.63, 10.555], [13.89, 1.191, 14.408], [14.498, 9.67, 10.353], [12.147, 4.391, 1.37], [11.12, 13.033, 7.944], [10.283, 4.914, 14.83], [6.839, 13.98, 4.005], [5.483, 5.136, 7.102], [9.607, 10.714, 13.37]], "In": [[2.893, 13.312, 3.242], [8.282, 1.633, 7.47], [3.351, 11.249, 11.016], [6.458, 14.952, 0.218], [12.36, 10.046, 5.901], [8.659, 7.17, 0.054], [12.757, 4.355, 8.85], [2.186, 3.595, 0.496], [14.889, 13.95, 10.764], [6.357, 3.439, 0.567], [5.71, 8.98, 9.301], [14.546, 0.809, 3.194], [10.538, 13.676, 3.811], [3.063, 5.347, 4.199], [6.87, 1.465, 11.58], [10.857, 6.311, 6.05], [3.08, 9.176, 3.163], [11.898, 2.215, 5.577], [2.078, 13.9, 14.476]], "Te": [[4.912, 7.574, 4.731], [1.565, 11.149, 4.658], [4.419, 13.001, 0.782], [12.905, 12.384, 4.456], [10.987, 1.933, 8.307], [3.808, 7.04, 8.561], [8.37, 12.561, 2.368], [6.601, 11.422, 8.336], [6.137, 0.807, 8.985], [8.996, 2.706, 14.247], [9.653, 4.087, 4.514], [9.472, 13.745, 9.882], [0.368, 13.537, 1.738], [3.458, 0.344, 5.065], [8.039, 7.135, 9.18], [9.15, 8.261, 12.57], [6.248, 5.933, 14.222], [5.39, 11.876, 4.883], [8.493, 3.741, 11.619], [1.215, 8.091, 11.689], [11.644, 7.034, 8.93], [4.918, 1.823, 13.664], [0.091, 3.467, 2.431], [7.88, 8.448, 2.391], [8.289, 7.588, 6.475], [7.182, 3.342, 5.482], [11.169, 8.282, 3.97], [2.576, 5.186, 13.29], [14.26, 9.832, 2.057], [12.841, 0.437, 12.137], [1.044, 11.988, 12.6], [4.314, 9.386, 0.632], [14.712, 8.602, 6.437], [4.171, 3.269, 2.502], [8.688, 14.129, 5.966], [2.383, 10.399, 8.522], [1.406, 1.462, 13.595], [4.641, 13.651, 11.529], [14.157, 0.092, 6.025], [11.864, 4.485, 12.672], [0.222, 1.721, 8.065], [8.27, 14.407, 13.098], [13.358, 4.662, 5.975], [1.523, 6.882, 2.46], [10.332, 10.545, 7.733], [11.676, 1.105, 2.89], [14.65, 4.255, 11.097], [11.479, 12.828, 0.346], [13.469, 12.273, 8.959], [3.389, 3.531, 10.197], [7.808, 1.477, 2.14], [2.034, 0.031, 9.301], [1.908, 4.358, 6.473], [5.238, 9.432, 12.038]]}}, "run_times": ["melt and quench on a learned NEP in LAMMPS, and an anneal on PET-MAD-S 1.6, 6 runs (98 to 102 atoms): 932 to 1,314 s each on 4 vCPUs (AMD EPYC).", "r²SCAN+rVV10 relaxation in VASP, 6 runs (98 to 102 atoms): 982 to 2,894 s each on 16 vCPUs (AMD EPYC, Intel Xeon).", "r²SCAN response to a field in VASP, 4 runs (98 to 102 atoms): 1,472 to 3,027 s each on 16 vCPUs (AMD EPYC, Intel Xeon).", "r²SCAN+rVV10 force constants in VASP, 4 runs (98 to 102 atoms): 721 to 1,055 s each on 16 vCPUs (AMD EPYC, Intel Xeon).", "r²SCAN+rVV10 elastic constants in VASP, with no result: 1,414 s on 16 vCPUs (AMD EPYC).", "HSE06 levels in VASP, 4 runs (98 to 102 atoms): 153 to 259 s each on 16 vCPUs (AMD EPYC, Intel Xeon).", "r²SCAN optical spectrum in VASP, 4 runs (98 to 102 atoms): 486 to 847 s each on 16 vCPUs (AMD EPYC).", "r²SCAN+rVV10 elastic constants in VASP, 5 runs (98 to 102 atoms): 887 to 1,939 s each on 16 vCPUs (AMD EPYC)."]}